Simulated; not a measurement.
{"formula": "HfZr3O8", "space_group": "I-42m", "property": "band gap under pressure", "method": {"name": "r²SCAN, from cells of slightly less and more volume with the shape and atoms relaxed, at 0 K", "program": "dft", "known_error": "In our tests of r²SCAN on nine mostly stiff crystals without moments, the gap's dE/d ln V was on average 1.0 eV from the measured one and its dE/dP 7 meV per GPa, though a soft crystal's error per GPa can be many times that."}, "notes": ["The slopes leave out spin–orbit coupling, which can change them.", "The remaining notes are on the crystal's structure and ground state.", "The gap in r²SCAN is typically 20 to 30% too narrow, by our tests."], "caution": "Some of these results are doubtful; see the notes after them.", "structure": {"cell": {"a": 5.084, "c": 10.444}, "sites": [["Hf", "2a", 0, 0, 0], ["Zr", "2b", 0, 0, 0.5], ["Zr", "4d", 0, 0.5, 0.25], ["O", "8i", 0.2487, 0.2487, 0.098], ["O", "8i", 0.2501, 0.2501, 0.8487]], "relaxed_in": "r²SCAN", "starting_structure": "an ordered model of a disordered alloy, made by putting other elements into a structure from the Materials Project or the Crystallography Open Database and relaxing it with the learned potential PET-OMat"}, "values": {"gap_slope_with_pressure_meV_per_GPa": 4.3, "gap_slope_with_log_volume_eV": -0.8, "least_direct_gap_slope_with_log_volume_eV": null, "hydrostatic_bulk_modulus_GPa": 185}, "ground_state": {"method": "r²SCAN", "program": "dft", "energy_above_hull_meV_per_atom": 32, "band_gap_eV": 4.72, "band_gap_with_spin_orbit_eV": 4.72, "magnetic_order": "none"}, "notes_on_the_results": {"notes": ["With 2% less and more volume (steps of 0.02 in ln V), and the shape and atoms relaxed, the pressure changes by +3.92 and −3.46 GPa, which is a bulk modulus of 185 GPa. Each 1% of volume changes a by 0.24% and c by 0.51%.", "The r²SCAN gap changes by +14 meV when squeezed and by −18 meV when stretched, so dE/d ln V is −0.80 eV and dE/dP is 4.3 meV per GPa.", "The least direct gap changes by −36 meV when squeezed and by +19 meV when stretched. Those make no single slope. The squeezed side alone gives a dE/d ln V of 1.82 eV and the stretched side 0.94, and neither counts as a result.", "A slope of under 1 eV in the volume is within the method's error, so even its sign is unsure."]}, "run_times": {"this_property": ["r²SCAN relaxation in a fixed cell, 5 runs (12 atoms, 288 k-points): from 7 s (1 step) to 16 s (4 steps) on 16 vCPUs (AMD EPYC), summing to 59 s.", "r²SCAN single point with band energies, 3 runs (12 atoms, 75 k-points, bands at 22 k-points): 10 s each on 4 vCPUs (AMD EPYC), summing to 30 s.", "Together these used 18 vCPU-minutes."]}}